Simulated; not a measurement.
{"formula": "Sc6CuAu5", "space_group": "Cmmm", "property": "relaxed structure and formation energy", "method": {"name": "r²SCAN", "program": "our DFT code", "known_error": "On alloys and other crystals with few anions or none in our tests, it missed measured formation enthalpies by 0.05 eV per atom and volumes by 1.5% on average. Its competing phases and elements may have used any of our builds. Put on one zero, their energies agreed within 0.13 meV per atom in nine of ten, but about one magnetic run in fifty ended in another state."}, "notes": ["A learned potential took the relaxation's first steps, and DFT finished it. No distortion of lower symmetry was looked for, except any that an order of spins or orbitals brings, so the crystal may be unstable against one.", "The values with spin–orbit coupling rest on a further run, with no atom moved. All the others leave it out. In our tests on six compounds, our DFT code and VASP differed by 0.01 eV per atom on average in the coupling's effect on the formation energy.", "The hull is built from a list of measured and predicted phases of these elements, in the same method. Most of those were relaxed by a learned potential and then loosely by DFT, which in a few left the potential's cell as it was.", "In our tests the cohesive energies of 22 transition metals missed by 0.4 eV per atom on average, and a compound carries its elements' errors in proportion.", "The states at the Fermi level are averaged over about 0.1 eV.", "A label such as Sc1 counts that element's sites, in the structure's order.", "The formation energy is relative to hcp Sc (ferromagnetic in r²SCAN, unlike the real metal; the moments lower that metal by about 40 meV per Sc atom), fcc Cu and fcc Au.", "Our list of phases has no other structure of this formula, so none was compared."], "structure": {"cell": {"a": 4.736, "b": 14.32, "c": 6.738}, "sites": [["Sc", "4k", 0, 0, 0.2506], ["Sc", "8n", 0, 0.335, 0.2454], ["Cu", "2b", 0.5, 0, 0], ["Au", "2c", 0.5, 0, 0.5], ["Au", "4i", 0, 0.155, 0], ["Au", "4j", 0, 0.1733, 0.5]], "relaxed_in": "r²SCAN", "before_relaxation": {"source": "a calculated one from the Alexandria database", "space_group": "Cmmm", "cell": {"a": 4.79, "b": 14.427, "c": 6.763}, "sites": [["Sc", "4k", 0, 0, 0.2486], ["Sc", "8n", 0, 0.3351, 0.246], ["Cu", "2b", 0.5, 0, 0], ["Au", "2c", 0.5, 0, 0.5], ["Au", "4i", 0, 0.1587, 0], ["Au", "4j", 0, 0.1713, 0.5]]}}, "values": {"formation_energy_eV_per_atom": -0.762, "energy_above_hull_meV_per_atom": 3, "cohesive_energy_eV_per_atom": 4.53, "band_gap_eV": 0.0, "states_at_fermi_level_per_eV_per_atom": 0.61, "unenhanced_sommerfeld_coefficient_mJ_per_K2_per_mol_of_atoms": 1.44, "density_g_per_cm3": 9.58, "volume_Å3_per_atom": 19.04, "magnetic_order": "none", "formation_energy_with_spin_orbit_eV_per_atom": -0.794, "band_gap_with_spin_orbit_eV": 0.0, "states_at_fermi_level_with_spin_orbit_per_eV_per_atom": 0.66, "dimensions_of_bonding": 3, "is_polar": false, "nearest_neighbours_Å": {"Sc–Au": 2.79, "Sc–Cu": 2.88}, "neighbours": {"Sc1": "6 Au (2 at 2.79, 2 at 2.90 and 2 at 3.00 Å), 2 Cu at 2.91 Å and 6 Sc (4 at 3.35, 1 at 3.36 and 1 at 3.38 Å)", "Sc2": "7 Au at 2.88 to 3.06 Å, 1 Cu at 2.88 Å and 6 Sc at 3.31 to 3.43 Å", "Cu": "8 Sc (4 at 2.88 and 4 at 2.91 Å) and 6 Au (4 at 3.25 and 2 at 3.37 Å)", "Au1": "8 Sc (4 at 2.90 and 4 at 2.92 Å), 2 Cu at 3.37 Å and 4 Au at 3.43 Å", "Au2": "8 Sc (2 at 2.79, 4 at 2.89 and 2 at 3.06 Å), 2 Cu at 3.25 Å and 2 Au at 3.38 Å", "Au3": "8 Sc (2 at 2.88, 4 at 2.93 and 2 at 3.00 Å) and 6 Au (2 at 3.23, 2 at 3.38 and 2 at 3.43 Å)"}, "lowest_mixture_of_other_formulas": [{"formula": "ScAu", "space_group": "Cmcm", "share_of_atoms": 0.714, "formation_energy_eV_per_atom": -0.86, "structure_is_by_analogy": true}, {"formula": "Sc2Au", "space_group": "Pnma", "share_of_atoms": 0.179, "formation_energy_eV_per_atom": -0.715, "structure_is_from": "the Materials Project"}, {"formula": "Sc2Cu7", "space_group": "C2/m", "share_of_atoms": 0.107, "formation_energy_eV_per_atom": -0.219, "structure_is_from": "our own calculations"}], "energy_above_that_mixture_meV_per_atom": 3}, "notes_on_the_results": {"notes": ["The ScAu in the mixture lies 5 meV per atom below a measured form, which is in space group Pm-3m (COD 1510291).", "The relaxed crystal is itself among the listed phases, one from Alexandria.", "No lower state came from starting with parallel or opposed spins."]}, "run_times": {"relaxation_and_ground_state": ["The learned potential PET-MAD, first guess at the structure, which DFT may not use (12 atoms): 11 s on 4 vCPUs (AMD EPYC).", "Our DFT code, r²SCAN single point, 11 runs (12 atoms): from 14 s (144 k-points, light settings) to 38 s (144 k-points, spin-polarised, light settings) on 4 vCPUs (AMD EPYC), summing to 5.0 min.", "Our DFT code, r²SCAN single point, 2 runs (spin-polarised, light settings): 15 s (12 atoms, 144 k-points) and 19 s (24 atoms, 80 k-points) on 16 vCPUs (AMD EPYC).", "Our DFT code, r²SCAN relaxation, 2 runs (12 atoms): 14 s (162 k-points, 5 steps) and 19 s (384 k-points, 4 steps) on 16 vCPUs (AMD EPYC).", "Our DFT code, r²SCAN single point with band energies (12 atoms, 192 k-points, bands at 190 k-points): 15 s on 16 vCPUs (AMD EPYC).", "Our DFT code, r²SCAN single point with density of states (12 atoms, 72 k-points, 576-point k-mesh for the density of states): 11 s on 16 vCPUs (AMD EPYC).", "Our DFT code, r²SCAN+SOC single point with density of states (12 atoms, 72 k-points, 576-point k-mesh for the density of states): 29 s on 16 vCPUs (AMD EPYC).", "Together these used 53 vCPU-minutes."]}}